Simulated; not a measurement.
{"formula": "HfZr2Pd4As4", "space_group": "Pm", "property": "Bader charges", "method": {"name": "r²SCAN, with Bader's analysis of the density", "program": "our DFT code", "known_error": "In our tests on over 100 crystals, our DFT code's and VASP's mean charges of an element differed by 0.01 e in the median, and by about 0.3 e at most, in perchlorates, where our DFT code's match a calculation with all the electrons."}, "notes": ["Sites are numbered by element in the order of the structure's list, and are given only where an element's atoms differ by 0.05 e or more.", "A Bader charge is not an oxidation state: in a salt it's usually smaller, and in an alloy it also counts how the atoms share the space.", "Our own script averages the atoms' charges, and gives any maximum of the density on a bond between two like atoms of a non-metal or metalloid to those atoms.", "Electrons between the atoms, as in an electride, count as an atom's unless the density has a maximum there.", "The values leave out spin–orbit coupling."], "values": {"mean_charges_e": {"Hf": 1.73, "Zr": 1.69, "Pd": -0.46, "As": -0.82}, "charges_of_unlike_sites_e": {"Zr1": 1.65, "Zr2": 1.73, "Pd1": -0.41, "Pd2": -0.39, "Pd3": -0.51, "Pd4": -0.54, "As1": -0.76, "As2": -0.61, "As3": -0.88, "As4": -1.01}, "mean_basin_volumes_Å3": {"Hf": 13.9, "Zr": 14.0, "Pd": 18.3, "As": 21.1}}, "structure": {"cell": {"a": 6.616, "b": 3.915, "c": 7.697, "beta": 90.46}, "sites": [["Hf", "1a", 0, 0, 0], ["Zr", "1a", 0.4948, 0, 0.1314], ["Zr", "1b", 0.5741, 0.5, 0.5101], ["Pd", "1a", 0.4063, 0, 0.7582], ["Pd", "1a", 0.8936, 0, 0.3814], ["Pd", "1b", 0.1844, 0.5, 0.2595], ["Pd", "1b", 0.6774, 0.5, 0.8798], ["As", "1a", 0.2901, 0, 0.4461], ["As", "1a", 0.8148, 0, 0.6961], ["As", "1b", 0.2694, 0.5, 0.936], ["As", "1b", 0.785, 0.5, 0.194]], "relaxed_in": "r²SCAN", "starting_structure": "a calculated one from the Open Quantum Materials Database"}, "ground_state": {"method": "r²SCAN", "program": "our DFT code", "energy_above_hull_meV_per_atom": 1, "magnetic_order": "none"}, "run_times": {"this_property": ["Our DFT code, r²SCAN single point with Bader charges (11 atoms, 450 k-points): 42 s on 16 vCPUs (Intel Xeon)."]}}